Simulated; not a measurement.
{"formula": "SrZn2Ge2", "space_group": "P4/nmm", "property": "optical response and colour of a metal", "method": {"name": "r²SCAN", "program": "dft", "known_error": "In our tests on 21 metals, its reflectance near 633 nm missed the measured one by 4 percentage points in the median, but by 19 to 28 in copper, TiN and AuAl₂, and in an earlier test by 38 in VN."}, "notes": ["The spectrum is that of independent particles, without local fields or spin–orbit coupling. The free electrons' damping isn't calculated, but taken as 0.1 eV. The transitions between bands are smeared by 0.1 eV, and their lifetimes, which would smooth peaks and dips, are left out.", "A reflectance is a flat surface's at normal incidence, and the colour is that of its mirror reflection in daylight. They and ε are means over polarisations. The film is free-standing and has that mean ε, and the sunlight is AM1.5G. The sphere is far smaller than the wavelength, and a value for a range is a mean over photon energy. The dip is the lowest clear local minimum from 390 to 750 nm, and its place is only rough.", "The lowest plasmon is taken as the first energy at which ε₁ rises through zero with an ε₂ under 2, or under 5 if that zero is sharp. The strongest peak of energy loss can lie far higher. Over 8 eV ε₁ often grazes zero, so the plasmon can be many eV wide, and another zero could have counted. Its energy hasn't been tested against measurement."], "values": {"unscreened_plasma_energy_of_free_electrons_eV": 5.14, "least_unscreened_plasma_energy_over_polarisations_eV": 1.63, "polarisation_of_plasmon_and_onset": "across c", "lowest_plasmon_eV": 13.48, "interband_onset_eV": null, "reflectance_percent": {"450 nm": 56, "550 nm": 48, "633 nm": 44, "650 nm": 43}, "permittivity_at_633_nm": {"ε1": 13, "ε2": 17}, "dip_in_reflectance": {"wavelength_nm": 710, "reflectance_percent": 42}, "interband_ε2": {"0.5 eV": 29, "0.75 eV": 19, "1 eV": 12, "1.25 eV": 7.0, "1.5 eV": 5.9, "2 eV": 18, "3 eV": 20, "5 eV": 7.1}, "colour_CIELAB": {"L*": 75, "a*": -1, "b*": -7, "C*": 7}, "sunlight_absorbed_by_an_opaque_piece_percent": 44, "daylight_through_a_10_nm_film_percent": 21, "width_of_hyperbolic_range_eV": 0.51, "absorption_of_a_small_sphere_in_water_um2_per_um3": {"400 to 700 nm": 11, "700 to 1350 nm": 7.3}, "mean_interband_ε2_from_800_to_2500_nm": 13}, "structure": {"origin_choice": 2, "cell": {"a": 4.361, "c": 10.622}, "sites": [["Sr", "2c", 0.25, 0.25, 0.2491], ["Zn", "2a", 0.75, 0.25, 0], ["Zn", "2c", 0.25, 0.25, 0.6328], ["Ge", "2b", 0.75, 0.25, 0.5], ["Ge", "2c", 0.25, 0.25, 0.8664]], "relaxed_in": "r²SCAN", "starting_structure": "a calculated one from the Alexandria database"}, "ground_state": {"method": "r²SCAN", "program": "dft", "energy_above_hull_meV_per_atom": 0, "magnetic_order": "none"}, "notes_on_the_results": {"notes": ["The free electrons' plasma energy is 5.14 eV (6.2 across c and 1.6 along c). The plasmon is given for light polarised across c, where the crystal conducts best. That polarisation's ε₁ first rises through zero at 1.67 eV, but with an ε₂ of 8.2 that is too damped to count as a plasmon. The lowest zero that is sharp, or has little loss, is the plasmon at 13.48 eV.", "Up to 8 eV, the mean ε₂ of the transitions between bands has a local peak of 25 at 2.6 eV. For light polarised across c, the ε₂ of the transitions between bands is already over 1 at 0.3 eV, the lowest energy that is looked at, so no onset is given. A clear window, in which it stays under 1 just above the plasmon, is looked for only where the plasmon lies under 5 eV.", "At 633 nm, by axis, ε is 6.0 + 11i across c and 28 + 30i along c. Depending on the polarisation, it reflects 37% across c and 56% along c, a contrast of 19 points.", "Between 0.5 and 5 eV, a small sphere of it in water absorbs with its most prominent peak at 1.59 eV, where its cross-section for each volume is 15 μm² per μm³ and ε is −2.7 + 7.9i for the polarisation that absorbs most. By 5 eV that cross-section has risen further, to 69. The sphere's plasmon needs ε₁ near −3.5 and a small ε₂.", "From 0.91 eV to 1.42 eV the crystal is hyperbolic: ε₁ is negative for one polarisation and positive for another, and in both larger in size than ε₂. The loss matters least at 1.08 eV, where ε is −27 + 15i across c and 13 + 5.6i along c. Its lower end is set by the positive ε₁, and just beyond it ε is 9.1 + 9.3i along c. Its upper end is set by the negative ε₁, and just beyond it ε is −8.3 + 8.5i across c."]}, "run_times": {"this_property": ["r²SCAN single point with independent-particle optics (10 atoms, 294 k-points, 147-point k-mesh for the optics, 132 bands, k·p interpolation between the k-points): 1.7 min on 4 vCPUs (Intel Xeon)."]}}